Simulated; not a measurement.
{"formula": "ScZr2Co3", "space_group": "P4/mmm", "property": "plasma frequency and Fermi velocity", "method": {"name": "r²SCAN", "program": "The DFT code and BoltzTraP2 26.3.1", "known_error": "In our tests on 28 metals, its plasma frequencies missed the measured ones by 13% in the median and were mostly too high, most of all in the magnets Fe and FeSn, at 1.7 and 2.6 times the measured."}, "notes": ["BoltzTraP2 interpolated the bands from 1265 irreducible k-points. The sums over the Fermi surface are at 300 K, without spin–orbit coupling. The plasma frequency is Drude's, unscreened. All electrons are taken to have one mean free path λ, which isn't calculated. Correlations that make electrons heavier are left out.", "These are the figures of the magnetic order that is given, and can change much with that order.", "The remaining notes are on the crystal's structure and ground state.", "r²SCAN puts the magnetic metals Cr, Fe and Co too low in energy beside many of their compounds, so one that has been made can seem unstable, most of all where that element is among its competing phases.", "r²SCAN can give a metal moments that are too large, or that the real one lacks, and can choose the wrong order."], "structure": {"cell": {"a": 3.193, "c": 9.576}, "sites": [["Sc", "1a", 0, 0, 0], ["Zr", "2g", 0, 0, 0.3305], ["Co", "1d", 0.5, 0.5, 0.5], ["Co", "2h", 0.5, 0.5, 0.1721]], "relaxed_in": "r²SCAN", "starting_structure": "a calculated one from the Alexandria database"}, "values": {"plasma_frequency_eV": 4.1, "rms_fermi_velocity_1e5_m_per_s": 4.94, "resistivity_times_mean_free_path_1e-16_ohm_m2": 15.2, "lowest_plasma_frequency_eV": 3.65, "highest_plasma_frequency_eV": 4.3, "resistivity_times_mean_free_path_along_best_axis_1e-16_ohm_m2": 14.0, "resistivity_times_mean_free_path_along_worst_axis_1e-16_ohm_m2": 18.3, "spin_polarisation_of_current_percent": 52}, "ground_state": {"method": "r²SCAN", "program": "dft", "energy_above_hull_meV_per_atom": 6, "magnetic_order": "ferromagnetic"}, "notes_on_the_results": {"notes": ["The plasma frequency is 4.30 eV in the ab plane and 3.65 along c, with a root mean square of 4.10.", "The resistivity times λ is 14.0 × 10⁻¹⁶ Ω m² in the ab plane and 18.3 along c, with a harmonic mean of 15.2.", "The mean plasma frequency is 3.57 eV for the majority spin and 2.01 eV for the minority spin, which add in squares. In these sums the two spins have 0.33 and 0.10 states per eV and atom, with root-mean-square velocities of 4.92 and 5.02 × 10⁵ m/s. With one relaxation time, the current's spin polarisation is 52%, in favour of the majority spin.", "The remaining notes are on the crystal's structure and ground state.", "The crystal lies 6 meV per atom above another structure of this formula, one from Alexandria in space group P-3m1."]}, "run_times": {"this_property": ["r²SCAN single point with band energies (6 atoms, 968 k-points, bands at 84 k-points, spin-polarised): 30 s on 4 vCPUs (Intel Xeon).", "r²SCAN single point with band energies, 7 runs (6 atoms, 968 k-points, spin-polarised): from 12 s to 38 s (both of those: bands at 320 k-points) on 16 vCPUs, summing to 2.2 min.", "BoltzTraP2, band interpolation and Boltzmann transport, 4 runs (6 atoms): from 9 s (11 bands, 84 irreducible k-points) to 18 s (9 bands, 1,265 irreducible k-points) on 4 vCPUs (Intel Xeon), summing to 49 s.", "Together these used 41 vCPU-minutes."]}}